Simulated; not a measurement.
{"formula": "Sr5Ge2P6", "space_group": "Pbam", "property": "surface energy and band edges", "of": {"face": "(1 0 0)", "termination": "half a plane of Sr, with P at 1.04 Å beneath it as cut"}, "method": {"name": "r²SCAN+rVV10 on a slab, with HSE06 for the band edges that are marked so", "program": "dft", "known_error": "In our tests on ten faces, ionisation energies were on average 0.4 eV off in HSE06 and 0.8 in r²SCAN, and up to 1.1 and 1.7 too low (MgO), and seven faces' affinities 0.3 and 0.4 eV off on average, and up to 0.9 and 1.2; the surface energy is untested."}, "notes": ["The cut leaves half of one plane on each side, and a face that ends in a whole plane can have very different values.", "The cut breaks 16.4 Sr–P (3.05 to 3.27 Å) bonds per nm², for the two new faces together.", "The slab is bare and stoichiometric. A learned potential (PET-OMat) chose its cut and starting positions, from which r²SCAN+rVV10 relaxed it, with its middle held. A reconstruction may have been missed."], "caution": "The crystal's structure or ground state is in some doubt; see the notes after the results.", "values": {"surface_energy_J_per_m2": 0.7, "ionisation_energy_eV": 2.72, "electron_affinity_eV": 2.45, "ionisation_energy_hse06_eV": 2.88, "electron_affinity_hse06_eV": 2.23, "gap_at_face_eV": 0.27, "tensile_surface_stress_averaged_over_directions_N_per_m": 0.7, "outer_atoms_move_out_from_slab_middle_A": {"Sr": -0.22}}, "structure": {"cell": {"a": 12.019, "b": 13.649, "c": 4.008}, "sites": [["Sr", "2a", 0, 0, 0], ["Sr", "4g", 0.1203, 0.2383, 0], ["Sr", "4g", 0.1252, 0.571, 0], ["Ge", "4h", 0.2194, 0.9002, 0.5], ["P", "4g", 0.1417, 0.8148, 0], ["P", "4h", 0.0867, 0.397, 0.5], ["P", "4h", 0.1754, 0.0689, 0.5]], "relaxed_in": "r²SCAN+rVV10", "starting_structure": "a guess, made by putting other elements into another crystal's structure, and relaxing or resizing it with learned potentials", "slab": {"atoms": 104, "thickness_A": 24.0, "surface_cell": {"a": 8.02, "b": 13.65, "gamma": 90.0}}}, "ground_state": {"method": "r²SCAN+rVV10", "program": "dft", "energy_above_hull_meV_per_atom": 48, "magnetic_order": "none"}, "notes_on_the_results": {"notes": ["The remaining notes are on the crystal's structure and ground state.", "In r²SCAN+rVV10, a gap as narrow as this crystal's is often half the real one, or less."]}, "run_times": {"this_property": ["The learned potential PET-OMat, first guess at the structure, which DFT may not use (26 atoms): 16 s on 4 vCPUs (AMD EPYC).", "The learned potential PET-OMat, screening and relaxations of candidate slabs, 3 runs (at most 128 atoms): from 52 s (1 face) to 7.6 min (14 faces) on 16 vCPUs (Intel Xeon), summing to 9.8 min.", "r²SCAN+rVV10 relaxation in a fixed cell, 7 runs (cell with vacuum): from 17 s (26 atoms, 12 k-points, 6 steps) to 1.9 min (52 atoms, 12 k-points, 5 steps) on 16 vCPUs, summing to 8.0 min.", "r²SCAN+rVV10 single point, 11 runs: from 10 s (26 atoms, 63 k-points) to 4.6 min (78 atoms, 42 k-points, cell with vacuum) on 16 vCPUs, summing to 16 min.", "r²SCAN+rVV10 single point (26 atoms, 8 k-points, cell with vacuum): 50 s on 4 vCPUs (Intel Xeon).", "r²SCAN+rVV10 single point with band energies, 4 runs: from 12 s (26 atoms, 32 k-points, bands at 1 k-point) to 7.0 min (78 atoms, 42 k-points, bands at 15 k-points, cell with vacuum) on 16 vCPUs (Intel Xeon), summing to 16 min.", "r²SCAN+rVV10 single point with band energies (26 atoms, 24 k-points, bands at 1 k-point): 33 s on 4 vCPUs (Intel Xeon).", "HSE06 single point with band energies, 2 runs (26 atoms, 24 k-points): 31 s (bands at 1 k-point) and 42 s (bands at 4 k-points) on 32 vCPUs.", "HSE06 single point, 3 runs (cell with vacuum): from 1.9 min (26 atoms, 8 k-points) to 9.2 min (52 atoms, 10 k-points) on 16 vCPUs (Intel Xeon), summing to 14 min.", "Together these used 18 vCPU-hours.", "These runs were for 3 cuts of its faces together."]}}